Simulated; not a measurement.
{"formula": "NbRuAu", "space_group": "Cmcm", "property": "optical response and colour of a metal", "method": {"name": "r²SCAN", "program": "our DFT code", "known_error": "In our tests on 21 metals, its reflectance near 633 nm missed the measured one by 4 percentage points in the median, but by 19 to 28 in copper, TiN and AuAl₂, and in an earlier test by 38 in VN."}, "notes": ["The spectrum is that of independent particles, without local fields or spin–orbit coupling. The free electrons' damping isn't calculated, but taken as 0.1 eV. The transitions between bands are smeared by 0.1 eV, and their lifetimes, which would smooth peaks and dips, are left out.", "A reflectance is a flat surface's at normal incidence, and the colour is that of its mirror reflection in daylight. They and ε are means over polarisations. The film is free-standing and has that mean ε, and the sunlight is AM1.5G. The sphere is far smaller than the wavelength, and a value for a range is a mean over photon energy.", "r²SCAN puts the filled d bands of Au too high, so any transitions from them begin too low, in a true metal by some tenths of an eV.", "The lowest plasmon is taken as the first energy at which ε₁ rises through zero with an ε₂ under 2, or under 5 if that zero is sharp. The strongest peak of energy loss can lie far higher. Over 8 eV ε₁ often grazes zero, so the plasmon can be many eV wide, and another zero could have counted. Its energy hasn't been tested against measurement."], "values": {"unscreened_plasma_energy_of_free_electrons_eV": 3.6, "least_unscreened_plasma_energy_over_polarisations_eV": 2.07, "polarisation_of_plasmon_and_onset": "along a", "lowest_plasmon_eV": 11.18, "interband_onset_eV": null, "reflectance_percent": {"450 nm": 60, "550 nm": 60, "633 nm": 61, "650 nm": 61}, "permittivity_at_633_nm": {"ε1": 10, "ε2": 40}, "interband_ε2": {"0.5 eV": 55, "0.75 eV": 38, "1 eV": 29, "1.25 eV": 36, "1.5 eV": 40, "2 eV": 39, "3 eV": 27, "5 eV": 13}, "colour_CIELAB": {"L*": 82, "a*": 1, "b*": 1, "C*": 1}, "sunlight_absorbed_by_an_opaque_piece_percent": 40, "daylight_through_a_10_nm_film_percent": 12, "width_of_hyperbolic_range_eV": 0.0, "absorption_of_a_small_sphere_in_water_um2_per_um3": {"400 to 700 nm": 8.0, "700 to 1350 nm": 2.8}, "mean_interband_ε2_from_800_to_2500_nm": 37}, "structure": {"cell": {"a": 3.086, "b": 14.44, "c": 4.393}, "sites": [["Nb", "4c", 0, 0.09, 0.25], ["Ru", "4c", 0, 0.4373, 0.25], ["Au", "4c", 0, 0.7725, 0.25]], "relaxed_in": "r²SCAN", "starting_structure": "a calculated one from the Alexandria database"}, "ground_state": {"method": "r²SCAN", "program": "our DFT code", "energy_above_hull_meV_per_atom": 39, "magnetic_order": "none"}, "repeats": [{"of": "a metal's optical spectrum", "report": ["Where the record gives no value, any figure that this repeat has for it isn't a value either.", "Optical spectrum by independent particles, in VASP with r²SCAN, on the structure that r²SCAN relaxed in our DFT code, without local fields or spin–orbit coupling. It takes from our DFT code what the highest bands add to ε₁. The free electrons' damping isn't calculated, but taken as 0.1 eV. VASP smears the transitions by 0.25 eV, against 0.1 in our DFT code, so more of the lowest ones' absorption can show at 0.5 eV.", "The free electrons' plasma energy is 3.55 eV (4.4 along a, 2.1 along b and 3.8 along c). The plasmon is given for light polarised along a, where the crystal conducts best. That polarisation's ε₁ first rises through zero at 0.76 eV, but with an ε₂ of 48 that is too damped to count as a plasmon. The lowest zero that is sharp, or has little loss, is the plasmon at 11.28 eV.", "The transitions between bands give a mean ε₂ of 48 at 0.5 eV, 32 at 1 eV, 37 at 2 eV, 27 at 3 eV and 13 at 5 eV. Up to 8 eV, it has peaks of 49 at 0.5 eV and 38 at 1.7 eV. For light polarised along a, their ε₂ is already over 1 at 0.3 eV, the lowest energy that is looked at, so no onset is given. A clear window, in which it stays under 1 just above the plasmon, is looked for only where the plasmon lies under 5 eV.", "At 633 nm (1.96 eV) the mean ε is 10 + 37i, which carries no surface plasmon at this wavelength, so that the quality −ε₁/ε₂ counts as 0, and a flat surface reflects 60%, as a mean over polarisations. By axis it reflects 63% along a, 58% along b and 60% along c, a contrast of 5 points.", "It reflects 59% at 450 nm, 60% at 550 nm and 60% at 650 nm. In daylight that is a lightness L* of 82, with a* = 0 (red is positive and green negative) and b* = 1 (yellow is positive and blue negative), for a chroma of 1.", "An opaque piece absorbs 40% of sunlight (AM1.5G), and a free film 10 nm thick, with its ε averaged over directions, would pass 12% of daylight.", "A sphere of it in water, far smaller than the wavelength, has a cross-section for absorption, in μm² for each μm³, of 8.1 from 400 to 700 nm and 2.8 from 700 to 1350 nm, as means over photon energy. It has no strong, clear peak between 0.5 and 5 eV, but rises to 41 by 5 eV. The sphere's plasmon needs ε₁ near −3.5 and a small ε₂.", "From 800 to 2500 nm the transitions between bands give a mean ε₂ of 37. Within that range their ε₂ is 48 at 0.5 eV, 39 at 0.75 eV, 32 at 1 eV, 34 at 1.25 eV and 37 at 1.5 eV.", "From 2.14 eV to 3.02 eV, ε₁ is negative for one polarisation and positive for another, and that is the widest of several such stretches. But to count as hyperbolic it has to be larger in size than ε₂ in both, and no such range is 0.05 eV wide. Within that stretch it comes nearest at 2.84 eV, where ε is −2.4 + 27i along a, 2.1 + 25i along b and −2.7 + 35i along c.", "These values are from the mean of the spectra on several k-meshes, whose plasma energies are 3.5, 3.5 and 3.6 eV."]}], "notes_on_the_results": {"notes": ["The free electrons' plasma energy is 3.60 eV (4.4 along a, 2.1 along b and 3.9 along c). The plasmon is given for light polarised along a, where the crystal conducts best. That polarisation's ε₁ first rises through zero at 0.74 eV, but with an ε₂ of 50 that is too damped to count as a plasmon. The lowest zero that is sharp, or has little loss, is the plasmon at 11.18 eV.", "Up to 8 eV, the mean ε₂ of the transitions between bands has a local peak of 40 at 1.5 eV. For light polarised along a, the ε₂ of the transitions between bands is already over 1 at 0.3 eV, the lowest energy that is looked at, so no onset is given. A clear window, in which it stays under 1 just above the plasmon, is looked for only where the plasmon lies under 5 eV.", "At 633 nm, depending on the polarisation, it reflects 65% along a, 58% along b and 60% along c, a contrast of 7 points.", "The absorption of a small sphere of it in water has no strong, clear peak between 0.5 and 5 eV, but rises to 40 μm² per μm³ by 5 eV. The sphere's plasmon needs ε₁ near −3.5 and a small ε₂.", "From 2.02 eV to 2.98 eV, ε₁ is negative for one polarisation and positive for another, and that is the widest of several such stretches. But to count as hyperbolic it has to be larger in size than ε₂ in both, and no such range is 0.05 eV wide. Within that stretch it comes nearest at 2.82 eV, where ε is −1.3 + 28i along a, 3.0 + 25i along b and −4.3 + 36i along c."]}, "run_times": {"this_property": ["Our DFT code, r²SCAN single point with independent-particle optics (6 atoms, 560 k-points, 280-point k-mesh for the optics, 100 bands, k·p interpolation between the k-points): 71 s on 4 vCPUs (AMD EPYC)."]}}